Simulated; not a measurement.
{"formula": "MnCoNi2", "space_group": "P4/mmm", "property": "magnetocrystalline anisotropy and orbital moments", "method": {"name": "r²SCAN with spin–orbit coupling, in the projected form, by second variation, summed by tetrahedra", "program": "dft", "known_error": "On 20 ferromagnetic metals in our tests, given their measured structures and orders, it had the measured easy direction for 16 and the anisotropy constant within a factor of two for 10, but another order can reverse its sign. r²SCAN has no unique form for spins that can tilt. On 60 random magnets with small cells, in the DFT code but with smearing, older PAW data and coarser k-meshes, the spin–orbit part in its multicollinear form, which we trust less, differed from the projected form's by a median of 21%, and had the other sign for 6. In the projected form, second variation came within 10% of self-consistent runs for 56 of the 58 of those that had both."}, "notes": ["The anisotropy field is 2K/M, the magnetic hardness is √(K/μ₀M²), and the bound on the energy product is for a coercivity as large as that field.", "The anisotropy is for 0 K, and includes the dipolar energy. We haven't tested the orbital moments against measurements.", "The remaining notes are on the crystal's structure and ground state.", "r²SCAN puts the magnetic metals Cr, Fe and Co too low in energy beside many of their compounds, so one that has been made can seem unstable, most of all where that element is among its competing phases.", "r²SCAN can give a metal moments that are too large, or that the real one lacks, and can choose the wrong order."], "values": {"anisotropy_constant_MJ_per_m3": 1.21, "anisotropy_energy_meV_per_magnetic_atom": 0.086, "easy_axis": "c", "direction_is_clear_of_the_k_point_error": true, "anisotropy_field_T": 1.7, "magnetic_hardness_parameter": 0.7, "bound_on_the_energy_product_kJ_per_m3": 614, "spin_magnetisation_T": 1.76, "orbital_moments_μB": {"spins along c": {"Mn": 0.013, "Co": 0.07, "Ni": 0.037}, "spins along a": {"Mn": 0.013, "Co": 0.071, "Ni": 0.041}}}, "structure": {"cell": {"a": 3.628, "c": 3.469}, "sites": [["Mn", "1a", 0, 0, 0], ["Co", "1c", 0.5, 0.5, 0], ["Ni", "2e", 0, 0.5, 0.5]], "relaxed_in": "r²SCAN", "starting_structure": "a calculated one from the Alexandria database"}, "ground_state": {"method": "r²SCAN", "program": "dft", "energy_above_hull_meV_per_atom": 51, "magnetic_order": "ferromagnetic"}, "notes_on_the_results": {"notes": ["Spin–orbit coupling is added to the collinear state by second variation. In r²SCAN the spin moments within atomic spheres are Mn 3.54, Co 2.02, Ni 0.77 μB. The magnetic atoms are taken to be those of Mn, Co and Ni.", "The easy axis is c. Spins at right angles to it, along a, cost 0.086 meV per magnetic atom more, so K = 1.21 MJ/m³, to within about 0.01 from the k-points and how they are summed.", "In meV per magnetic atom, the energy along a less that along c is made of +0.097 from spin–orbit coupling in second variation with smearing, +0.001 from removing the smearing and −0.011 from the dipolar fields between the atoms (without a sample's shape). Half the change in each element's spin–orbit energy is Mn −0.007, Co +0.108, Ni −0.005. That splits what two elements cause together equally between them, and would add up to the first part if second order were exact.", "Orbital moments are means over a site's atoms, projected on orthogonalised (Löwdin) atomic orbitals, in second variation, and positive where parallel to the atom's spin.", "The dipolar part is summed over the spin density of the run without spin–orbit coupling. It leaves out each atom's field on itself, taking an atom to be all the points that lie nearest to it.", "In its projected form, r²SCAN sees the spin density only along the direction that is being tested, so a tilt of the spins away from that direction has no exchange field.", "The finest k-mesh has 6,912 points. The directions' energies are summed on it by tetrahedra, which have no smearing but converge more slowly with the k-mesh. The density, the spin and orbital moments and the elements' shares have a Gaussian smearing of 0.1 eV. The PAW data and the cutoff, of 561 eV, are the defaults of the DFT code."]}, "run_times": {"this_property": ["r²SCAN single point (4 atoms, 864 k-points, spin-polarised): 9 s on 4 vCPUs (Intel Xeon).", "NumPy and SciPy, dipolar sum over the spin density: 1 s on 4 vCPUs (Intel Xeon).", "r²SCAN single point with force-theorem magnetic anisotropy, continued from the converged state (4 atoms, 864 k-points, 6,912-point k-mesh for the non-self-consistent bands, spin-polarised): 60 s on 4 vCPUs (Intel Xeon).", "Together these used 4.7 vCPU-minutes."]}}